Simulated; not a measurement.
{"formula": "C12H15N7O2", "space_group": "P2_1/m", "property": "spin–orbit splittings at the band edges", "method": {"name": "r²SCAN with spin–orbit coupling", "program": "dft", "known_error": "In our tests on 11 semiconductors with no atom heavier than tellurium, r²SCAN's split-off energies were typically 5% under the measured ones (in Carrier and Wei, arXiv:cond-mat/0403409), while its gaps are usually too narrow, and its spin splittings have had only one test against measurement (Sakano et al., arXiv:1205.3005)."}, "notes": ["The bands, and so the gap, were made self-consistent with spin–orbit coupling, with no atom moved.", "The crystal has an inversion, which with time reversal keeps every level twofold, so no band's spins are split.", "Coordinates of k are in the reciprocal axes of the conventional cell.", "The remaining notes are on the crystal's structure and ground state.", "In a crystal of molecules, the gap in r²SCAN+rVV10 was typically 35 to 45% narrower than by G₀W₀ in our tests."], "values": {"r²SCAN_gap_without_the_coupling_eV": 3.3, "r²SCAN_gap_with_the_coupling_eV": 3.3, "valence_top_at": "zone-boundary point k = (0.5, 0, −0.5)", "conduction_bottom_at": "near k = (0, 0.33, 0.5)", "valence_spin_splitting_meV": 0, "valence_spin_splitting_coefficient_α_eV_Å": 0, "conduction_spin_splitting_meV": 0, "conduction_spin_splitting_coefficient_α_eV_Å": 0}, "structure": {"cell": {"a": 8.183, "b": 6.152, "c": 12.75, "beta": 106.52}, "sites": [["C", "2e", 0.0231, 0.25, 0.3505], ["C", "2e", 0.0778, 0.25, 0.8432], ["C", "2e", 0.113, 0.25, 0.461], ["C", "2e", 0.2524, 0.25, 0.0289], ["C", "2e", 0.2866, 0.25, 0.3579], ["C", "2e", 0.391, 0.25, 0.8845], ["C", "2e", 0.4255, 0.25, 0.5616], ["C", "2e", 0.7565, 0.25, 0.7933], ["C", "2e", 0.8435, 0.25, 0.3248], ["C", "2e", 0.878, 0.25, 0.511], ["C", "2e", 0.9303, 0.25, 0.8718], ["C", "2e", 0.9411, 0.25, 0.9863], ["H", "2e", 0.0798, 0.25, 0.7583], ["H", "2e", 0.114, 0.25, 0.1406], ["H", "2e", 0.3544, 0.25, 0.7955], ["H", "2e", 0.4066, 0.25, 0.3378], ["H", "2e", 0.5415, 0.25, 0.5358], ["H", "2e", 0.6145, 0.25, 0.2067], ["H", "2e", 0.7635, 0.25, 0.7094], ["H", "2e", 0.7906, 0.25, 0.1567], ["H", "2e", 0.8147, 0.25, 0.5753], ["H", "4f", 0.3151, 0.6068, 0.1943], ["H", "4f", 0.4209, 0.1049, 0.61], ["H", "4f", 0.4664, 0.1058, 0.9156], ["O", "2e", 0.3924, 0.25, 0.0979], ["O", "2e", 0.8153, 0.25, 0.022], ["N", "2e", 0.0474, 0.25, 0.5458], ["N", "2e", 0.1034, 0.25, 0.0572], ["N", "2e", 0.1342, 0.25, 0.287], ["N", "2e", 0.2349, 0.25, 0.9183], ["N", "2e", 0.2819, 0.25, 0.4642], ["N", "2e", 0.7427, 0.25, 0.2226], ["N", "2e", 0.7738, 0.25, 0.4092]], "relaxed_in": "r²SCAN+rVV10", "starting_structure": "a measured one from the Crystallography Open Database"}, "ground_state": {"method": "r²SCAN+rVV10", "program": "dft", "energy_above_hull_meV_per_atom": 138, "magnetic_order": "none"}, "notes_on_the_results": {"notes": ["Without the coupling, neither edge is a threefold level that lies clear of the other bands, so no split-off energy is given."]}, "run_times": {"this_property": ["r²SCAN single point, 2 runs (72 atoms): 4 s (18 k-points) and 27 s (72 k-points) on 16 vCPUs.", "r²SCAN single point with band energies, 3 runs (72 atoms, 18 k-points): from 6 s (bands at 15 k-points) to 49 s (bands at 55 k-points) on 16 vCPUs, summing to 63 s.", "r²SCAN+SOC single point with band energies (72 atoms, 18 k-points, with a search for the band edges over many further k-points): 45 s on 16 vCPUs (Intel Xeon).", "Together these used 37 vCPU-minutes."]}}